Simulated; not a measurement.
{"formula": "MnCrVO4", "space_group": "Imma", "property": "magnetic ground state among collinear orders", "method": {"name": "r²SCAN+U (U = 1.7 eV on Mn, 1 eV on Cr and 1 eV on V)", "program": "dft", "known_error": "On oxides and halides with a U in our tests, it told rightly whether a magnet has a net moment or is an antiferromagnet in 158 of 184, missed measured ordered moments by 0.3 μB on average, and gave an order to 10 of 11 that really have none. Its competing phases and elements may have used one too. Put on one zero, their energies agreed within 0.13 meV per atom in nine of ten, but about one magnetic run in fifty ended in another state."}, "notes": ["The moments are spins alone, and a site's is that within a sphere whose radius is about 0.4 of its atom's shortest bond.", "A label such as O1 counts that element's sites, in the structure's order.", "In our tests on oxides, the gap in r²SCAN with a U missed measured ones by 0.5 eV on average, and was about as often too wide as too narrow."], "caution": "Some of these results are doubtful; see the notes after them.", "values": {"magnetic_order": "ferrimagnetic", "kind_of_order_is_decided_in_this_method": false, "net_moment_μB_per_formula_unit": 1.0, "magnetisation_T": 0.15, "site_moments_μB": {"Mn": [4.02, -4.02], "Cr": 2.44, "V": -1.53, "O1": [0.03, -0.03]}, "list_of_orders": [{"order": "the ground state's order (spins opposed in none of the V–V pairs at 2.99 Å, none of the Cr–Cr pairs at 3.00 Å, all of the Cr–V pairs at 3.02 Å, half of the Cr–Mn pairs at 3.51 Å and all of the Cr–V pairs at 5.19 Å)", "energy_meV_per_magnetic_atom": -25}, {"order": "Cr and V opposed to Mn (spins opposed in none of the V–V pairs at 2.99 Å, none of the Cr–Cr pairs at 3.00 Å, none of the Cr–V pairs at 3.02 Å, all of the Cr–Mn pairs at 3.51 Å and none of the Cr–V pairs at 5.19 Å)", "energy_meV_per_magnetic_atom": -24}, {"order": "spins opposed in none of the V–V pairs at 2.99 Å, all of the Cr–Cr pairs at 3.00 Å, half of the Cr–V pairs at 3.02 Å, half of the Cr–Mn pairs at 3.51 Å and 2/3 of the Cr–V pairs at 5.19 Å", "energy_meV_per_magnetic_atom": -23}, {"order": "Cr opposed to Mn and V (spins opposed in none of the V–V pairs at 2.99 Å, none of the Cr–Cr pairs at 3.00 Å, all of the Cr–V pairs at 3.02 Å, all of the Cr–Mn pairs at 3.51 Å and all of the Cr–V pairs at 5.19 Å)", "energy_meV_per_magnetic_atom": -23}, {"order": "Mn and Cr opposed to V (spins opposed in none of the V–V pairs at 2.99 Å, none of the Cr–Cr pairs at 3.00 Å, all of the Cr–V pairs at 3.02 Å, none of the Cr–Mn pairs at 3.51 Å and all of the Cr–V pairs at 5.19 Å)", "energy_meV_per_magnetic_atom": -21}, {"order": "spins opposed in all of the V–V pairs at 2.99 Å, none of the Cr–Cr pairs at 3.00 Å, half of the Cr–V pairs at 3.02 Å, all of the Cr–Mn pairs at 3.51 Å and half of the Cr–V pairs at 5.19 Å", "energy_meV_per_magnetic_atom": -17.4}, {"order": "parallel spins", "energy_meV_per_magnetic_atom": 0}]}, "structure": {"cell": {"a": 5.98, "b": 6.005, "c": 8.527}, "sites": [["Mn", "4e", 0, 0.25, 0.6256], ["Cr", "4a", 0, 0, 0], ["V", "4c", 0.25, 0.25, 0.25], ["O", "8h", 0, 0.0254, 0.235], ["O", "8i", 0.2211, 0.25, 0.0106]], "relaxed_in": "r²SCAN+U (U = 1.7 eV on Mn, 1 eV on Cr and 1 eV on V)", "starting_structure": "a guess, made by putting other elements into another crystal's structure, and relaxing or resizing it with learned potentials"}, "ground_state": {"method": "r²SCAN+U", "program": "dft", "energy_above_hull_meV_per_atom": 5}, "notes_on_the_results": {"notes": ["By their coarse meshes of k-points, the list's energies can be several meV off.", "The magnetic order is undecided, since the lowest states are too close to rank with confidence. One of them has a net moment of 3.0 μB per formula unit, and the values are for another. Spins are parallel out to 2.99 Å, and opposed in all of the Cr–V pairs at 3.01 Å and in half of the Cr–Mn pairs at 3.52 Å.", "This is the lowest state found from 24 collinear starts. The list's distances and energies, per Mn or Cr or V atom, are from rougher runs with fewer k-points, on the structure relaxed from parallel spins. With the two compared states relaxed and with the full k-points, this state lies 27 meV per Mn or Cr or V atom below parallel spins. The list leaves out further states, from −23 up.", "The electrons with a U may settle in several states, and this is the lowest that a search found in this cell. The orbitals with a U have less symmetry than the starting structure, and the atoms were free to follow. A run that starts from free atoms' orbitals, with high parallel spins, ends instead in another insulating state. That lies 4 meV per atom above the lowest state that a search of the orbitals finds, with both on a starting guess that a learned potential had relaxed and DFT hadn't."]}}